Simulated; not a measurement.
{"formula": "NbRuSb", "space_group": "F-43m", "property": "point defect", "of": {"defect": "Ge on Sb's site"}, "method": {"name": "r²SCAN supercell at one k-point, searched from several starting structures in PBEsol, corrected for its size, and set against HSE06's band edges", "program": "VASP 6.6.1, with our DFT code for the band edges and the permittivity, and pydefect 0.10.1 for the correction", "known_error": "Twenty-four acceptors' levels were 0.26 eV from measured ones on average, and mostly too deep; formation energies were 0.5 eV off for Schottky and Frenkel pairs, nearly all in halides, and a like calculation of neutral oxygen vacancies was 0.8 eV off."}, "notes": ["Charges from +1 to −1 were calculated, in a supercell of 48 atoms whose images lie 10.7 Å apart. There, at one mean-value k-point, away from Γ, VASP relaxed six defect structures with PBEsol, and then, with r²SCAN, the best at each charge that the defect held. A relaxation stops, often at its first step in the second functional, once it is predicted to gain under 4 meV more in the first or 8 meV in the second, and that gain is counted. One that runs out of steps may have up to 50 meV left. The size correction (after Kumagai and Oba) uses a static permittivity of 35.", "This method can miss carriers that trap themselves on low-spin Co in its oxides, so it may miss one on Ru here, and a shallow level may in truth be deep.", "Only the nearest neighbours are listed, so longer bonds may be left out."], "caution": "The crystal's structure or ground state is in some doubt; see the notes after the results.", "values": {"host_band_gap_eV": 1.02, "stable_charges": [0, -1], "transition_levels": [{"charges": "0/-1", "above_valence_band_eV": 0.01, "below_conduction_band_eV": 1.01, "kind": "shallow acceptor"}], "formation_energy_with_fermi_level_at_valence_band_top_eV": {"0": 0.96, "-1": 0.97}, "formation_energy_with_fermi_level_in_mid_gap_eV": 0.46, "growth_for_these_energies": {"favours_the_defect": "most", "chemical_potentials_from_elements_at_0_K_eV": {"Ge": -0.26, "Sb": -0.44}, "in_equilibrium_with": ["solid NbRuGe (structure by analogy)"]}}, "structure": {"cell": {"a": 6.162}, "sites": [["Nb", "4a", 0, 0, 0], ["Ru", "4c", 0.25, 0.25, 0.25], ["Sb", "4b", 0.5, 0.5, 0.5]], "relaxed_in": "r²SCAN", "starting_structure": "a calculated one from the Materials Project"}, "ground_state": {"method": "r²SCAN", "program": "our DFT code", "energy_above_hull_meV_per_atom": 0, "magnetic_order": "none"}, "notes_on_the_results": {"notes": ["Aligned by the mean electrostatic potential, HSE06's valence-band top lies 0.29 eV below r²SCAN's, and its conduction-band bottom 0.17 eV above r²SCAN's, whose gap is 0.55 eV with the supercell's settings. These values leave out spin–orbit coupling, which narrows the ground state's gap by 0.02 eV. Unless it is said below, a deep level stays put while those edges move, so its depth changes by that edge's shift.", "The level (0/−1) is shallow: no deeper state of its hole was found by a search that began in PBEsol, and a hydrogen-like model with a calculated band mass of 0.73 free-electron masses binds it by under 0.01 eV.", "At a charge of −1, it has 4 Ru at 2.63 Å and 6 Nb at 3.03 Å, where Sb had 4 Ru at 2.67 Å and 6 Nb at 3.08 Å.", "With the Fermi level less than 0.05 eV below the conduction-band bottom its energy is below zero, so it would form until it had pushed the Fermi level back.", "The remaining notes are on the crystal's structure and ground state.", "Without spin–orbit coupling, a narrow gap in r²SCAN of a compound of Sb, Te, Hg or Tl can be too wide as well as too narrow."]}, "run_times": {"this_property": ["Our DFT code, r²SCAN single point (3 atoms, 6×6×6 k-mesh): 6 s on 4 vCPUs (AMD EPYC).", "Our DFT code, HSE06 single point with band energies (3 atoms, 6×6×6 k-mesh, bands at 3 k-points): 20 s on 16 vCPUs (AMD EPYC).", "Our DFT code, r²SCAN single point with band energies (3 atoms, 7×7×7 k-mesh, bands at 4 k-points): 5 s on 4 vCPUs (AMD EPYC).", "Our DFT code, r²SCAN DFPT Γ-point phonons, permittivity and Born charges with their ground state (3 atoms, 6×6×6 k-mesh, further k-points of its own for the field's response): 14 s on 4 vCPUs (AMD EPYC).", "pydefect, finite-size charge corrections, 5 runs: 2 s each on 4 vCPUs (Intel Xeon), summing to 10 s.", "Its runs, timed or not, include those on the perfect crystal, and any on an element, but not those behind its hull of competing phases."]}}